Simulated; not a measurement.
{"formula": "Cs3Ce2PuSe6", "space_group": "C2/m", "property": "magnetic ordering temperature, exchange couplings and magnons", "method": {"name": "r²SCAN linear response, with a classical Monte Carlo", "program": "The DFT code and UppASD 6.0.2", "known_error": "Our tests had too few crystals with such spins to give its error."}, "notes": ["These values belong to the calculated collinear order, which may well not be the real one, and another order would have others.", "Because of the f moments of Ce and Pu, none of the figures below is given as a value.", "The spins are turned slightly, with all the electrons free to relax, and the energy is mapped on E = −Σ J e·e over pairs of unit vectors, so a positive J favours parallel spins.", "The response is on a k-mesh of 80 points, with 132 empty bands and a smearing of 0.05 eV.", "The Curie–Weiss temperature is much rougher than an ordering temperature, and can have the wrong sign where couplings compete.", "The remaining notes are on the crystal's structure and ground state.", "r²SCAN leaves the 4f electron of trivalent Ce at the Fermi level, which can make an insulator a metal. A partly filled 4f shell has several states in r²SCAN, and a calculation can end in one that is up to 0.1 eV per atom above the lowest.", "A partly filled 5f shell has several states in r²SCAN, and a calculation can end in one that is up to 0.1 eV per atom above the lowest, with another gap and another ranking of the magnetic orders.", "r²SCAN puts the filled 5f levels of plutonium too high and the empty ones too low, so the real gap may be much wider than r²SCAN's.", "r²SCAN+rVV10 can choose the wrong magnetic order, or give one to a crystal that really has none."], "caution": "Some of these results are doubtful; see the notes after them.", "structure": {"cell": {"a": 7.577, "b": 13.18, "c": 8.678, "beta": 107.01}, "sites": [["Cs", "2a", 0, 0, 0], ["Cs", "4g", 0, 0.3321, 0], ["Ce", "4h", 0, 0.1665, 0.5], ["Pu", "2d", 0, 0.5, 0.5], ["Se", "4i", 0.2348, 0, 0.6908], ["Se", "8j", 0.2272, 0.335, 0.69]], "relaxed_in": "r²SCAN+rVV10", "starting_structure": "a calculated one from the Alexandria database"}, "values": {"curie_temperature_K": null}, "ground_state": {"method": "r²SCAN+rVV10", "program": "dft", "energy_above_hull_meV_per_atom": 1, "magnetic_order": "ferromagnetic", "kind_of_order_is_decided_in_this_method": false}, "notes_on_the_results": {"notes": ["In this calculation it is an insulator, with a gap of 0.45 eV. That is judged on a k-mesh, between whose points so narrow a gap may close. Its spins are Ce 1.01 and Pu 4.98 μB, with what they induce around them. Spin–orbit coupling is left out, and the functional describes the f moments of Ce and Pu badly, so what follows may be far from the truth.", "The chief couplings in meV, each with the first atom's number of such neighbours: Ce–Pu +1.07 (2 at 4.38 Å), +0.52 (1 at 4.40 Å); Ce–Ce +0.38 (2 at 4.38 Å), +0.05 (1 at 4.38 Å).", "All of one atom's couplings add up to: Ce +3.59, Pu +5.25 meV. The model fades them out between 7 and 14 Å, and each sum is of the faded ones, though the chief couplings are given whole.", "In the model this order is stable against every small turn, so no spiral, canting or other order lies lower.", "In a classical Monte Carlo (UppASD) it orders at 7.9 K, against 16 K in mean field. In one direction its order has next to no stiffness, since its layers or chains are hardly coupled or since couplings cancel, and a lone layer or chain of such spins never quite orders. So the Monte Carlo's figure is only an estimate: the temperature at which the order spreads across the finite sample that was simulated, or across one of its layers. Whether and where the real crystal orders would depend on its anisotropy and on quantum fluctuations, which are left out. The Curie–Weiss temperature is +7.5 K for these classical spins.", "Magnons, by UppASD's linear spin-wave theory without anisotropy: their band is 9.1 meV wide, and the stiffness D of ħω = Dq² is 4.1 meV Å², the geometric mean of three principal values that run from 0.24 to 22. That is an exchange stiffness A of 0.03 pJ/m.", "In our tests this response put near neighbours' couplings up to about 4 meV too far in favour of the order that it started from. With couplings as weak as these, that can decide whether the order is stable, and raise its temperature and its magnons' energies and speeds.", "With the same couplings, quantum spins that all had one S would have mean-field and Curie–Weiss temperatures (S + 1)/S times as large as these classical ones. But the model's moments differ in size, and if the real spins do too, no such factor holds.", "The remaining notes are on the crystal's structure and ground state.", "The ground state's moments on plutonium are the spins alone, without the orbital moments that spin–orbit coupling brings. The real moments on plutonium, and their order, may be quite different, or they may vanish.", "The magnetic order is undecided, since the states that were compared may fill their orbitals differently."]}, "run_times": {"this_property": ["r²SCAN single point (12 atoms, 40 k-points, spin-polarised, light settings): 3.3 min on 4 vCPUs (Intel Xeon).", "r²SCAN single point with exchange couplings (12 atoms, 80 k-points, spin-polarised): 12 min on 32 vCPUs (Intel Xeon).", "UppASD, classical Heisenberg Monte Carlo temperature scan with the model's ground state and spin waves (3 spins and 135 couplings per cell, supercells of some thousands of spins): 32 s on 16 vCPUs (Intel Xeon).", "Together these used 6.8 vCPU-hours."]}}